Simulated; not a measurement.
{"series": "A free film of a compound in the phase polar orthorhombic (Pca2₁) with (010) faces, 2 layers of cations thick, at its crystal's own lattice, bare", "what_changes": "the compound", "about": "These values are gathered from the members' own records, and the series may have further members that aren't given here. A pair of members is compared in the methods that have both. The methods disagree on it if two put it in opposite orders, each by more than any stated margin, and it's otherwise too close to tell if one is within that margin. Signs are counted likewise. A percentage is null where the mean size is within the margin. Agreement between methods doesn't show that they're right.", "quantities": [{"quantity": "the mean surface energy of its two faces, in J/m²", "methods_and_checks": ["Single points, in VASP unless another code is named, on r²SCAN+rVV10 structures that the learned potential PET-MAD searched, at 0 K with static nuclei. One-shot HSE06 is HSE06's energy and levels on r²SCAN+rVV10's orbitals, without self-consistency. r²SCAN+rVV10's bare surface energies, as means over Wulff shapes, against 17 measured on oxides, nearly all by calorimetry on powders: 28% off on average (our mark is 25%), and 7 are too large in size; the changes between them are 79% off (mark 50%), and 37 of 49 go the right way. This missed our marks. The measurements disagree too: monoclinic ZrO2 has 3.45 J/m² by its heat of solution (Radha et al., 2009), and 1.93 by that of adsorbing water (Drazin and Castro, 2015). r²SCAN+rVV10's shifts of the outer atoms, against 18 from diffraction on TiO2, Al2O3, MgO and ZnO: 64% off on average (our mark is 40%), and 12 are too large in size; 16 of 18 have the right sign. This missed our marks. A search with twice the effort, from another seed, found a lower form, by over 0.02 J/m², in 0 of 40 bare films that keep their phase. The largest gain was 0.00 J/m², or 0% of their mean surface energy. The records give the forms so found, but a film with no such start may have missed as much."], "members": [{"member": "HfO2", "note": "A film that we count as having left this phase is 0.49 J/m² lower in r²SCAN+rVV10. Any faces with which it leaves its phase are passed over, so its faces needn't be those that it has at other thicknesses. It's so thin that its middle lacks one of the crystal's sorts of anion, so our marks don't show whether it keeps the crystal's polarisation, and no shift is given.", "r²SCAN+rVV10": 2.192, "r²SCAN": 1.955, "PBEsol": 1.793, "LDA": 2.008, "one-shot HSE06": 1.799, "HSE06": 1.793}, {"member": "ZrO2", "note": "A film that we count as having left this phase is 0.40 J/m² lower in r²SCAN+rVV10. Any faces with which it leaves its phase are passed over, so its faces needn't be those that it has at other thicknesses. It's so thin that its middle lacks one of the crystal's sorts of anion, so our marks don't show whether it keeps the crystal's polarisation, and no shift is given.", "r²SCAN+rVV10": 1.954, "r²SCAN": 1.735, "PBEsol": 1.579, "LDA": 1.799, "one-shot HSE06": 1.605, "HSE06": 1.602}, {"member": "Hf0.5Zr0.5O2", "note": "A film that we count as having left this phase is 0.45 J/m² lower in r²SCAN+rVV10. Any faces with which it leaves its phase are passed over, so its faces needn't be those that it has at other thicknesses. It's so thin that its middle lacks one of the crystal's sorts of anion, so our marks don't show whether it keeps the crystal's polarisation, and no shift is given.", "r²SCAN+rVV10": 2.063, "r²SCAN": 1.835, "PBEsol": 1.679, "LDA": 1.897, "one-shot HSE06": 1.694, "HSE06": 1.69}], "agreement": {"margin": 0.02, "all methods": {"on_each_member's_sign": {"agree": 3, "disagree": 0}, "on_each_pair's_order": {"agree": 3, "disagree": 0}}, "r²SCAN against r²SCAN+rVV10": {"on_each_member's_sign": {"agree": 3, "disagree": 0}, "on_each_pair's_order": {"agree": 3, "disagree": 0}, "mean_difference": -0.228, "mean_absolute_difference_as_percent_of_the_mean_size": 11.0, "mean_absolute_difference_in_changes_between_members_as_percent_of_their_mean_size": 7.6}, "PBEsol against r²SCAN+rVV10": {"on_each_member's_sign": {"agree": 3, "disagree": 0}, "on_each_pair's_order": {"agree": 3, "disagree": 0}, "mean_difference": -0.386, "mean_absolute_difference_as_percent_of_the_mean_size": 18.7, "mean_absolute_difference_in_changes_between_members_as_percent_of_their_mean_size": 10.1}, "LDA against r²SCAN+rVV10": {"on_each_member's_sign": {"agree": 3, "disagree": 0}, "on_each_pair's_order": {"agree": 3, "disagree": 0}, "mean_difference": -0.168, "mean_absolute_difference_as_percent_of_the_mean_size": 8.1, "mean_absolute_difference_in_changes_between_members_as_percent_of_their_mean_size": 12.2}, "one-shot HSE06 against r²SCAN+rVV10": {"on_each_member's_sign": {"agree": 3, "disagree": 0}, "on_each_pair's_order": {"agree": 3, "disagree": 0}, "mean_difference": -0.37, "mean_absolute_difference_as_percent_of_the_mean_size": 17.9, "mean_absolute_difference_in_changes_between_members_as_percent_of_their_mean_size": 18.5}, "HSE06 against r²SCAN+rVV10": {"on_each_member's_sign": {"agree": 3, "disagree": 0}, "on_each_pair's_order": {"agree": 3, "disagree": 0}, "mean_difference": -0.375, "mean_absolute_difference_as_percent_of_the_mean_size": 18.1, "mean_absolute_difference_in_changes_between_members_as_percent_of_their_mean_size": 19.7}}}, {"quantity": "the film's energy over the compound's usual crystal, in meV per cation", "methods_and_checks": ["Single points, in VASP unless another code is named, on r²SCAN+rVV10 structures that the learned potential PET-MAD searched, at 0 K with static nuclei. One-shot HSE06 is HSE06's energy and levels on r²SCAN+rVV10's orbitals, without self-consistency. r²SCAN+rVV10's bare surface energies, as means over Wulff shapes, against 17 measured on oxides, nearly all by calorimetry on powders: 28% off on average (our mark is 25%), and 7 are too large in size; the changes between them are 79% off (mark 50%), and 37 of 49 go the right way. This missed our marks. The measurements disagree too: monoclinic ZrO2 has 3.45 J/m² by its heat of solution (Radha et al., 2009), and 1.93 by that of adsorbing water (Drazin and Castro, 2015). r²SCAN+rVV10's shifts of the outer atoms, against 18 from diffraction on TiO2, Al2O3, MgO and ZnO: 64% off on average (our mark is 40%), and 12 are too large in size; 16 of 18 have the right sign. This missed our marks. A search with twice the effort, from another seed, found a lower form, by over 0.02 J/m², in 0 of 40 bare films that keep their phase. The largest gain was 0.00 J/m², or 0% of their mean surface energy. The records give the forms so found, but a film with no such start may have missed as much."], "members": [{"member": "HfO2", "note": "A film that we count as having left this phase is 0.49 J/m² lower in r²SCAN+rVV10. Any faces with which it leaves its phase are passed over, so its faces needn't be those that it has at other thicknesses. It's so thin that its middle lacks one of the crystal's sorts of anion, so our marks don't show whether it keeps the crystal's polarisation, and no shift is given.", "r²SCAN+rVV10": 1845.1, "r²SCAN": 1667.8, "PBEsol": 1533.0, "LDA": 1697.9, "one-shot HSE06": 1549.8, "HSE06": 1545.4}, {"member": "ZrO2", "note": "A film that we count as having left this phase is 0.40 J/m² lower in r²SCAN+rVV10. Any faces with which it leaves its phase are passed over, so its faces needn't be those that it has at other thicknesses. It's so thin that its middle lacks one of the crystal's sorts of anion, so our marks don't show whether it keeps the crystal's polarisation, and no shift is given.", "r²SCAN+rVV10": 1669.7, "r²SCAN": 1502.0, "PBEsol": 1373.8, "LDA": 1545.2, "one-shot HSE06": 1404.9, "HSE06": 1402.9}, {"member": "Hf0.5Zr0.5O2", "note": "A film that we count as having left this phase is 0.45 J/m² lower in r²SCAN+rVV10. Any faces with which it leaves its phase are passed over, so its faces needn't be those that it has at other thicknesses. It's so thin that its middle lacks one of the crystal's sorts of anion, so our marks don't show whether it keeps the crystal's polarisation, and no shift is given.", "r²SCAN+rVV10": 1748.6, "r²SCAN": 1576.1, "PBEsol": 1447.0, "LDA": 1615.6, "one-shot HSE06": 1470.5, "HSE06": 1467.2}], "agreement": {"margin": 3.0, "all methods": {"on_each_member's_sign": {"agree": 3, "disagree": 0}, "on_each_pair's_order": {"agree": 3, "disagree": 0}}, "r²SCAN against r²SCAN+rVV10": {"on_each_member's_sign": {"agree": 3, "disagree": 0}, "on_each_pair's_order": {"agree": 3, "disagree": 0}, "mean_difference": -172.0, "mean_absolute_difference_as_percent_of_the_mean_size": 9.8, "mean_absolute_difference_in_changes_between_members_as_percent_of_their_mean_size": 5.5}, "PBEsol against r²SCAN+rVV10": {"on_each_member's_sign": {"agree": 3, "disagree": 0}, "on_each_pair's_order": {"agree": 3, "disagree": 0}, "mean_difference": -303.0, "mean_absolute_difference_as_percent_of_the_mean_size": 17.3, "mean_absolute_difference_in_changes_between_members_as_percent_of_their_mean_size": 9.2}, "LDA against r²SCAN+rVV10": {"on_each_member's_sign": {"agree": 3, "disagree": 0}, "on_each_pair's_order": {"agree": 3, "disagree": 0}, "mean_difference": -135.0, "mean_absolute_difference_as_percent_of_the_mean_size": 7.7, "mean_absolute_difference_in_changes_between_members_as_percent_of_their_mean_size": 12.9}, "one-shot HSE06 against r²SCAN+rVV10": {"on_each_member's_sign": {"agree": 3, "disagree": 0}, "on_each_pair's_order": {"agree": 3, "disagree": 0}, "mean_difference": -279.0, "mean_absolute_difference_as_percent_of_the_mean_size": 15.9, "mean_absolute_difference_in_changes_between_members_as_percent_of_their_mean_size": 17.4}, "HSE06 against r²SCAN+rVV10": {"on_each_member's_sign": {"agree": 3, "disagree": 0}, "on_each_pair's_order": {"agree": 3, "disagree": 0}, "mean_difference": -283.0, "mean_absolute_difference_as_percent_of_the_mean_size": 16.1, "mean_absolute_difference_in_changes_between_members_as_percent_of_their_mean_size": 18.8}}}, {"quantity": "the film's gap, in eV", "methods_and_checks": ["Single points, in VASP unless another code is named, on r²SCAN+rVV10 structures that the learned potential PET-MAD searched, at 0 K with static nuclei. One-shot HSE06 is HSE06's energy and levels on r²SCAN+rVV10's orbitals, without self-consistency. The crystals' ionisation energies in HSE06, one-shot or self-consistent, against 9 from photoemission on oxides and GaN: 7% off on average (our mark is 10%), and 3 are too large in size; the changes between them are 71% off (mark 50%), and 24 of 27 go the right way. This missed our marks. A search with twice the effort, from another seed, found a lower form, by over 0.02 J/m², in 0 of 40 bare films that keep their phase. The largest gain was 0.00 J/m², or 0% of their mean surface energy. The records give the forms so found, but a film with no such start may have missed as much. One-shot gaps are wider than self-consistent ones by 10% in TiO2, 32% in CeO2, and within 5% of them in our other compounds that had both."], "members": [{"member": "HfO2", "note": "A film that we count as having left this phase is 0.49 J/m² lower in r²SCAN+rVV10. Any faces with which it leaves its phase are passed over, so its faces needn't be those that it has at other thicknesses. It's so thin that its middle lacks one of the crystal's sorts of anion, so our marks don't show whether it keeps the crystal's polarisation, and no shift is given.", "r²SCAN+rVV10": 4.02, "one-shot HSE06": 5.17, "HSE06": 5.07}, {"member": "ZrO2", "note": "A film that we count as having left this phase is 0.40 J/m² lower in r²SCAN+rVV10. Any faces with which it leaves its phase are passed over, so its faces needn't be those that it has at other thicknesses. It's so thin that its middle lacks one of the crystal's sorts of anion, so our marks don't show whether it keeps the crystal's polarisation, and no shift is given.", "r²SCAN+rVV10": 3.85, "one-shot HSE06": 4.96, "HSE06": 4.87}, {"member": "Hf0.5Zr0.5O2", "note": "A film that we count as having left this phase is 0.45 J/m² lower in r²SCAN+rVV10. Any faces with which it leaves its phase are passed over, so its faces needn't be those that it has at other thicknesses. It's so thin that its middle lacks one of the crystal's sorts of anion, so our marks don't show whether it keeps the crystal's polarisation, and no shift is given.", "r²SCAN+rVV10": 3.94, "one-shot HSE06": 5.06, "HSE06": 4.97}], "agreement": {"margin": 0.05, "all methods": {"on_each_member's_sign": {"agree": 3, "disagree": 0}, "on_each_pair's_order": {"agree": 3, "disagree": 0}}, "one-shot HSE06 against r²SCAN+rVV10": {"on_each_member's_sign": {"agree": 3, "disagree": 0}, "on_each_pair's_order": {"agree": 3, "disagree": 0}, "mean_difference": 1.13, "mean_absolute_difference_as_percent_of_the_mean_size": 28.6, "mean_absolute_difference_in_changes_between_members_as_percent_of_their_mean_size": 23.5}, "HSE06 against r²SCAN+rVV10": {"on_each_member's_sign": {"agree": 3, "disagree": 0}, "on_each_pair's_order": {"agree": 3, "disagree": 0}, "mean_difference": 1.03, "mean_absolute_difference_as_percent_of_the_mean_size": 26.2, "mean_absolute_difference_in_changes_between_members_as_percent_of_their_mean_size": 17.6}}}, {"quantity": "the crystal's ionisation energy through the film's faces, as their mean, in eV", "methods_and_checks": ["Single points, in VASP unless another code is named, on r²SCAN+rVV10 structures that the learned potential PET-MAD searched, at 0 K with static nuclei. One-shot HSE06 is HSE06's energy and levels on r²SCAN+rVV10's orbitals, without self-consistency. The crystals' ionisation energies in HSE06, one-shot or self-consistent, against 9 from photoemission on oxides and GaN: 7% off on average (our mark is 10%), and 3 are too large in size; the changes between them are 71% off (mark 50%), and 24 of 27 go the right way. This missed our marks. A search with twice the effort, from another seed, found a lower form, by over 0.02 J/m², in 0 of 40 bare films that keep their phase. The largest gain was 0.00 J/m², or 0% of their mean surface energy. The records give the forms so found, but a film with no such start may have missed as much. One-shot gaps are wider than self-consistent ones by 10% in TiO2, 32% in CeO2, and within 5% of them in our other compounds that had both."], "members": [{"member": "HfO2", "note": "A film that we count as having left this phase is 0.49 J/m² lower in r²SCAN+rVV10. Any faces with which it leaves its phase are passed over, so its faces needn't be those that it has at other thicknesses. It's so thin that its middle lacks one of the crystal's sorts of anion, so our marks don't show whether it keeps the crystal's polarisation, and no shift is given.", "r²SCAN+rVV10": 7.51, "one-shot HSE06": 8.27, "HSE06": 8.28}, {"member": "ZrO2", "note": "A film that we count as having left this phase is 0.40 J/m² lower in r²SCAN+rVV10. Any faces with which it leaves its phase are passed over, so its faces needn't be those that it has at other thicknesses. It's so thin that its middle lacks one of the crystal's sorts of anion, so our marks don't show whether it keeps the crystal's polarisation, and no shift is given.", "r²SCAN+rVV10": 7.27, "one-shot HSE06": 8.03, "HSE06": 8.05}, {"member": "Hf0.5Zr0.5O2", "note": "A film that we count as having left this phase is 0.45 J/m² lower in r²SCAN+rVV10. Any faces with which it leaves its phase are passed over, so its faces needn't be those that it has at other thicknesses. It's so thin that its middle lacks one of the crystal's sorts of anion, so our marks don't show whether it keeps the crystal's polarisation, and no shift is given.", "r²SCAN+rVV10": 7.36, "one-shot HSE06": 8.12, "HSE06": 8.12}], "agreement": {"margin": 0.05, "all methods": {"on_each_member's_sign": {"agree": 3, "disagree": 0}, "on_each_pair's_order": {"agree": 3, "disagree": 0}}, "one-shot HSE06 against r²SCAN+rVV10": {"on_each_member's_sign": {"agree": 3, "disagree": 0}, "on_each_pair's_order": {"agree": 3, "disagree": 0}, "mean_difference": 0.76, "mean_absolute_difference_as_percent_of_the_mean_size": 10.3, "mean_absolute_difference_in_changes_between_members_as_percent_of_their_mean_size": 0.0}, "HSE06 against r²SCAN+rVV10": {"on_each_member's_sign": {"agree": 3, "disagree": 0}, "on_each_pair's_order": {"agree": 3, "disagree": 0}, "mean_difference": 0.77, "mean_absolute_difference_as_percent_of_the_mean_size": 10.4, "mean_absolute_difference_in_changes_between_members_as_percent_of_their_mean_size": 8.3}}}, {"quantity": "the mean surface stress, in N/m", "methods_and_checks": ["Single points, in VASP unless another code is named, on r²SCAN+rVV10 structures that the learned potential PET-MAD searched, at 0 K with static nuclei. One-shot HSE06 is HSE06's energy and levels on r²SCAN+rVV10's orbitals, without self-consistency. It hasn't been checked against measurements. A search with twice the effort, from another seed, found a lower form, by over 0.02 J/m², in 0 of 40 bare films that keep their phase. The largest gain was 0.00 J/m², or 0% of their mean surface energy. The records give the forms so found, but a film with no such start may have missed as much."], "members": [{"member": "HfO2", "note": "A film that we count as having left this phase is 0.49 J/m² lower in r²SCAN+rVV10. Any faces with which it leaves its phase are passed over, so its faces needn't be those that it has at other thicknesses. It's so thin that its middle lacks one of the crystal's sorts of anion, so our marks don't show whether it keeps the crystal's polarisation, and no shift is given.", "r²SCAN+rVV10": -1.68}, {"member": "ZrO2", "note": "A film that we count as having left this phase is 0.40 J/m² lower in r²SCAN+rVV10. Any faces with which it leaves its phase are passed over, so its faces needn't be those that it has at other thicknesses. It's so thin that its middle lacks one of the crystal's sorts of anion, so our marks don't show whether it keeps the crystal's polarisation, and no shift is given.", "r²SCAN+rVV10": -1.72}, {"member": "Hf0.5Zr0.5O2", "note": "A film that we count as having left this phase is 0.45 J/m² lower in r²SCAN+rVV10. Any faces with which it leaves its phase are passed over, so its faces needn't be those that it has at other thicknesses. It's so thin that its middle lacks one of the crystal's sorts of anion, so our marks don't show whether it keeps the crystal's polarisation, and no shift is given.", "r²SCAN+rVV10": -1.7}]}]}